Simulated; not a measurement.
{"fragment": "chd", "formula": "C6H8", "covered_by": "CO*, 12 in the cell, or 10.7 a nm²", "abbreviations": {"chd": "1,3-cyclohexadiene, C6H8"}, "face": "Mo(110)", "about": "Part of a network of reactions for the thermal atomic layer deposition of Mo on itself. The slab was cut from the crystal at rev-vdW-DF2's lattice (a = 3.149 Å), and is 6.7 Å thick, with its lowest 50% of atoms held. In rev-vdW-DF2's tests of this slab with Cl, CO and an adatom, a finer k-mesh than the energies' moved an energy of adsorption by up to 0.03 eV (1.5%), a wider cell (where the site was the same) by 0.02 eV (0.8%), and more held layers by 0.02 eV (0.9%), where the percentages are of those energies' mean size. ", "method": "Plane-wave PAW DFT in our DFT code. rev-vdW-DF2 made the structures and vibrations, from starts that learned potentials proposed, and r²SCAN+rVV10, optB88-vdW and RPBE are single points on those structures. optB88-vdW is close kin to rev-vdW-DF2, so their agreement shows little. RPBE has no dispersion, so it binds large fragments too weakly, to the slab and to each other. A star marks what is adsorbed. Energies are electronic, with no zero-point energy unless they say so. PET-MAD ran with D3 dispersion. The slab is Mo64, with its lowest 32 atoms held, in a cell of 1.12 nm² by 27.5 Å, with a dipole correction. Its k-mesh is 2×2 shifted for structures and 3×3 for energies, which are extrapolated from a Gaussian smearing of 0.2 eV. Each energy had a search for lower electronic states. rev-vdW-DF2's also tested for a magnet, and the other methods have spin only where it found one. In a bond or a structure the slab's atoms are marked (s) and the layer's (l), and z is from the slab's highest atom under the layer alone. Atoms count as bonded within 1.22 times the sum of their covalent radii plus 0.1 Å, and hollows of different stacking aren't told apart. Wavenumbers are with the slab held still, so by the reduced mass the stretch of a bond to one of its atoms is too low, by up to about half where that atom is much the lighter. The layer is held still too, so the stretch of a heavy atom's bond to one of its light atoms can be several times too low. The layer's copies are spectators, and whatever the equation names is added to them. Every structure has that same count, which stay whole on the slab but are arranged anew, and its energy is taken against the layer alone, as its own search arranged it, which needn't be the lowest way. What is added can squeeze the spectators into the rest of a small cell, which can cost more than on a wide face at this coverage. Only a metal atom that is added, bare or in a complex, may bond to spectators, and not if one of its ligands is their like. Any other bond to one counts as another species, and so as another step. Whether such a layer would form, or last at a process's temperature, isn't tested here.", "the_layer_alone_in_rev-vdW-DF2": {"copies_by_their_bonds": {"C to 1 Mo": 8, "C to 3 Mo": 4}}, "known_errors": ["Against 9 binding energies of H, O and small molecules on Ru, Rh and Ir, derived from measurements, the mean absolute error was 0.33 eV (29% of the mean size) in rev-vdW-DF2, 0.49 (43%) in r²SCAN+rVV10, 0.33 (29%) in optB88-vdW and 0.29 (25%) in RPBE. In rev-vdW-DF2, all of them were too strong. RPBE's error is mostly that of NH₃ and two alkanes, which it binds too weakly or not at all. In rev-vdW-DF2, 7 differences between them of over 0.2 eV (0.61 on average) were 25% off, and 100% had the right sign. So rev-vdW-DF2 missed our pass mark (0.2 eV and 25%, with differences under 50% off and 85% right in sign). Trends between faces are barely tested. No measured case had a halogen, a precursor or a large ligand, or was on Mo or a compound.", "That check is of clean faces. Among spectators only two values were checked, water's binding among O on Ru and CO's barrier to burning among O on Rh (with 0.44 of a layer, against the measured 0.5), and the mean absolute error was 0.18 eV (20% of the mean size) in rev-vdW-DF2, 0.33 (37%) in r²SCAN+rVV10, 0.18 (21%) in optB88-vdW and 0.27 (30%) in RPBE. These are too few for a pass.", "A lower arrangement may exist. A fragment that is no step's reactant has seldom had such a start.", "Of 161 random states and tops on covered faces, a search twice as long from another seed found one lower by over 0.1 eV for 29 (18%), by 1.12 eV at most, and only a higher one for 25. It found one for 1 of the 2 that had none.", "In 14 random cases with no spin in the narrower cells, VASP's r²SCAN+rVV10 gave the saddles' heights over their two ends within 0.008 eV of this program's on average (1.0% of their mean size), and 0.04 eV at worst."], "search": "The learned potential PET-MAD relaxed 72 starts, and then 32 changes to the lowest. One more had DFT's state on the clean face, held while the spectators settled. Some were set aside, as it broke up (3 starts); it bonded to a spectator (2 starts). Another learned potential relaxed the lowest again. DFT relaxed 6 of the proposed structures.", "reaction": "chd(g) → chd*", "its_energy_eV": {"covered": {"rev-vdW-DF2": -0.56, "r²SCAN+rVV10": -0.6, "optB88-vdW": -0.71, "RPBE": 0.07, "range": "0.78 eV, 161% of their mean size (0.15 eV without RPBE)", "signs": "differ, but only by RPBE's"}, "clean": {"rev-vdW-DF2": -2.67, "r²SCAN+rVV10": -3.04, "optB88-vdW": -2.45, "RPBE": -1.0}}, "rise_from_the_clean_face_eV": {"rev-vdW-DF2": 2.11, "r²SCAN+rVV10": 2.45, "optB88-vdW": 1.74, "RPBE": 1.07, "range": "1.38 eV, 75% of their mean size (0.71 eV without RPBE)", "signs": "agree"}, "in_rev-vdW-DF2": {"bonded": "it lies clear of the slab", "bonded_on_the_clean_face": "C to 2 Mo (×2); C to 1 Mo (×2); H to 1 Mo (×2); C to 3 Mo", "bonds_to_the_slab_Å": "none, and the nearest contact is 4.64 Å", "own_bonds_Å": {"C1–C3": 1.44, "C3–C5": 1.36, "C5–C7": 1.49, "C7–C10": 1.54, "C1–C13": 1.36, "C10–C13": 1.49}, "bader_charge_e": 0.38, "bader_charges_e": {"C1": 0.0, "C3": -0.01, "C5": -0.01, "C7": 0.04, "C10": 0.04, "C13": -0.01}, "work_function_eV": {"the_layer_alone": 6.63, "with_it": 5.45}, "wavenumbers_cm-1": "36 40 54 66 75 97 169 283 482 484 561 648 739 748 839 918 946 950 969 974 986 1069 1137 1151 1173 1224 1299 1322 1369 1394 1400 1422 1534 1599 2858 2896 2971 2973 3076 3084 3093 3103", "to_the_nearest_spectators_Å": ["H9–O(l) 2.60", "H9–O(l) 2.75", "H9–O(l) 2.98"], "structure_Å": "C1 0.00 0.00 5.43; H2 0.98 0.42 5.21; C3 -1.11 0.89 5.67; H4 -0.92 1.96 5.74; C5 -2.38 0.41 5.75; H6 -3.22 1.10 5.87; C7 -2.68 -1.04 5.57; H8 -3.55 -1.34 6.18; H9 -3.02 -1.17 4.52; C10 -1.48 -1.96 5.84; H11 -1.61 -2.92 5.32; H12 -1.44 -2.21 6.92; C13 -0.17 -1.35 5.48; H14 0.69 -2.01 5.31; O(l) -1.29 -0.64 2.66; O(l) -3.04 -3.25 2.71; O(l) -5.65 -1.42 3.13"}, "notes": ["chd* is bound differently on the clean face (C to 2 Mo (×2); C to 1 Mo (×2); H to 1 Mo (×2); C to 3 Mo), so the two faces' values are of unlike states."], "run_times": ["a search for a fragment's layers with the learned potential PET-MAD (104 atoms): 2,762 s on 16 vCPUs (AMD EPYC).", "anneals by molecular dynamics, and relaxations with a learned potential, and not DFT (88 atoms): 91 s on one shared H100.", "relaxations with a learned potential, and not DFT, 2 runs (88 to 102 atoms): 1 to 2 s each on one shared H100.", "rev-vdW-DF2 relaxation of a slab in our DFT code, 10 runs (88 to 102 atoms): 81 to 1,107 s each on 16 vCPUs (AMD EPYC, Intel Xeon).", "rev-vdW-DF2 single point on a slab in our DFT code, with a search for lower electronic states, 4 runs (88 to 102 atoms): 29 to 2,394 s each on 16 vCPUs (AMD EPYC, Intel Xeon).", "a search for a fragment's poses with the learned potential PET-MAD (78 atoms): 209 s on 16 vCPUs (AMD EPYC).", "a search for a fragment's poses among spectators with the learned potential PET-MAD (102 atoms): 715 s on 16 vCPUs (Intel Xeon).", "a search for spectators' places around a held fragment with the learned potential PET-MAD (102 atoms): 204 s on 16 vCPUs (AMD EPYC).", "r²SCAN+rVV10 single point on a slab in our DFT code, with a search for lower electronic states, 2 runs (88 to 102 atoms): 245 to 317 s each on 16 vCPUs (Intel Xeon).", "optB88-vdW single point on a slab in our DFT code, with a search for lower electronic states, 2 runs (88 to 102 atoms): 81 to 154 s each on 16 vCPUs (AMD EPYC, Intel Xeon).", "RPBE single point on a slab in our DFT code, with a search for lower electronic states, 2 runs (88 to 102 atoms): 43 to 163 s each on 16 vCPUs (AMD EPYC, Intel Xeon).", "rev-vdW-DF2 force constants of an adsorbate by finite differences in our DFT code, 3 runs (102 atoms): 736 to 821 s each on 16 vCPUs (AMD EPYC, Intel Xeon)."]}